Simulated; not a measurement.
{"formula": "Nb12ZnIn3", "space_group": "Pmmm", "property": "electric field gradients and quadrupole couplings", "method": {"name": "r²SCAN", "program": "dft", "known_error": "In our tests on 74 crystals, 83 quadrupole couplings of various elements lay typically 10% from the measured ones, and within 25% four times in five, though small ones can be far off."}, "notes": ["The gradients are for atoms at rest. Vzz is the tensor's principal value of largest size. A coupling is the size of eQVzz/h, for the isotope's tabulated quadrupole moment Q (Stone, IAEA, INDC(NDS)-0833, 2021). A site's number counts its element's sites in the structure's order.", "Spin–orbit coupling is left out, which can move the gradients at and beside In. In our tests it moved some heavy elements' by next to nothing, and Bi's in Bi₂Se₃ by over half."], "caution": "Some of these results are doubtful; see the notes after them.", "structure": {"cell": {"a": 5.267, "b": 5.269, "c": 10.546}, "sites": [["Nb", "2i", 0.2602, 0, 0], ["Nb", "2j", 0.2447, 0, 0.5], ["Nb", "2r", 0, 0.5, 0.1195], ["Nb", "2r", 0, 0.5, 0.3717], ["Nb", "4v", 0.5, 0.253, 0.2422], ["Zn", "1f", 0.5, 0.5, 0], ["In", "1h", 0.5, 0.5, 0.5], ["In", "2q", 0, 0, 0.2495]], "relaxed_in": "r²SCAN", "starting_structure": "a calculated one from the Alexandria database"}, "values": {"sites": {"Nb1": {"Vzz_1e21_V_per_m2": 9.81, "asymmetry": 0.04, "isotope": "93Nb", "quadrupole_coupling_size_MHz": 75.9, "highest_NQR_line_MHz": 12.7}, "Nb2": {"Vzz_1e21_V_per_m2": 10.9, "asymmetry": 0.05, "isotope": "93Nb", "quadrupole_coupling_size_MHz": 84.6, "highest_NQR_line_MHz": 14.1}, "Nb3": {"Vzz_1e21_V_per_m2": 14.1, "asymmetry": 0.01, "isotope": "93Nb", "quadrupole_coupling_size_MHz": 109, "highest_NQR_line_MHz": 18.2}, "Nb4": {"Vzz_1e21_V_per_m2": 5.73, "asymmetry": 0.05, "isotope": "93Nb", "quadrupole_coupling_size_MHz": 44.3, "highest_NQR_line_MHz": 7.39}, "Nb5": {"Vzz_1e21_V_per_m2": 9.81, "asymmetry": 0.02, "isotope": "93Nb", "quadrupole_coupling_size_MHz": 75.9, "highest_NQR_line_MHz": 12.7}, "Zn": {"Vzz_1e21_V_per_m2": 0.45, "asymmetry": 0.14, "isotope": "67Zn", "quadrupole_coupling_size_MHz": 1.32, "highest_NQR_line_MHz": 0.394}, "In1": {"Vzz_1e21_V_per_m2": 1.82, "asymmetry": 0.8, "Vzz_axis": "along c", "isotope": "115In", "quadrupole_coupling_size_MHz": 34.0, "highest_NQR_line_MHz": 5.36}, "In2": {"Vzz_1e21_V_per_m2": 0.41, "asymmetry": 0.65, "Vzz_axis": "along c", "isotope": "115In", "quadrupole_coupling_size_MHz": 7.69, "highest_NQR_line_MHz": 1.24}}}, "ground_state": {"method": "r²SCAN", "program": "dft", "energy_above_hull_meV_per_atom": 49, "magnetic_order": "none"}, "notes_on_the_results": {"notes": ["By Löwdin's projections, In1's p orbital along the axis of Vzz holds 0.84 electrons, and the two across it 0.84 each on average; In2's p orbital along the axis of Vzz holds 0.85 electrons, and the two across it 0.85 each on average. These counts move charge from anions to cations, so they compare only between sites with like neighbours, and to about 0.03 electron. In our tests an imbalance of under 0.2 electron followed the gradient poorly.", "At Nb1, Nb2, Nb3, Nb4, Nb5 and Zn, a coarser mesh of k-points may change the gradient by up to a quarter, or by 0.04 × 10²¹ V/m² where it is small."]}, "run_times": {"this_property": ["r²SCAN single point with electric field gradients, 2 runs (16 atoms): 24 s (294 k-points) and 43 s (648 k-points) on 16 vCPUs (Intel Xeon).", "r²SCAN single point (16 atoms, 294 k-points): 16 s on 16 vCPUs (AMD EPYC).", "Together these used 22 vCPU-minutes."]}}